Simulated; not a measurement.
{"formula": "Bi7O5F11", "space_group": "C2", "property": "vacancy", "of": {"defect": "F vacancy", "site": ["F", "4c", 0.179, 0.2434, 0.981], "charge": 0}, "method": {"name": "r²SCAN supercell, relaxed in a fixed cell", "program": "dft", "known_error": "In 25 pure metals the vacancy's energy was 0.3 eV from the measured one on average and up to 1.1 eV off, and five vacancies other than O's in compounds with a gap were 0.2 to 1.1 eV too low; no alloy or metallic compound was checked, and of magnetic compounds only two oxides, whose O vacancies were 0.3 and 0.9 eV too high."}, "notes": ["It is in a supercell of 69 atoms that repeats every 10.7 Å.", "In the compound the chemical potential of F is at most its element's, and wherever it is lower, the vacancy costs less by as much.", "Only the neutral defect was calculated, though in a crystal with a gap a charged one may cost less.", "An element's sites are numbered in the order in which the structure lists them.", "The values leave out spin–orbit coupling.", "The remaining notes are on the crystal's structure and ground state.", "With spin–orbit coupling a gap in r²SCAN is usually too narrow, so it needn't be nearer the real one than the gap without."], "structure": {"cell": {"a": 13.547, "b": 5.536, "c": 9.178, "beta": 95.73}, "sites": [["Bi", "2a", 0, 0, 0], ["Bi", "4c", 0.0693, 0.6078, 0.7119], ["Bi", "4c", 0.1251, 0.0232, 0.4206], ["Bi", "4c", 0.193, 0.5953, 0.1392], ["O", "2b", 0, 0.8096, 0.5], ["O", "4c", 0.0573, 0.8233, 0.2257], ["O", "4c", 0.107, 0.7295, 0.9499], ["F", "2b", 0, 0.3037, 0.5], ["F", "4c", 0.0578, 0.3321, 0.2169], ["F", "4c", 0.1418, 0.972, 0.6918], ["F", "4c", 0.179, 0.2434, 0.981], ["F", "4c", 0.1894, 0.6587, 0.4643], ["F", "4c", 0.2439, 0.9671, 0.2419]], "relaxed_in": "r²SCAN", "starting_structure": "a measured one from the Crystallography Open Database"}, "values": {"formation_energy_with_its_atom_put_in_its_element_eV": 4.95, "the_same_with_no_atom_moved_eV": 5.18, "element_as": "F₂ molecules", "change_of_net_moment_muB": 1.0}, "ground_state": {"method": "r²SCAN", "program": "dft", "energy_above_hull_meV_per_atom": 0, "magnetic_order": "none"}, "notes_on_the_results": {"notes": ["Of the sites that DFT relaxed, the cheapest is F4.", "Relaxing moves the nearest atoms: 2 Bi by between 0.36 Å inwards and 0.09 Å outwards; 1 F by 0.06 Å inwards. The distances that shorten by 0.4 Å or more, to under 3.6 Å, are 1 Bi–O from 3.54 to 3.14 Å and 1 Bi–F from 3.75 to 3.29 Å.", "The crystal's gap in r²SCAN is 4.53 eV, and the vacancy leaves 1.0 electrons in it, about 2.3 eV above the valence band, and 1.0 empty states in it, about 3.6 eV above the valence band.", "A learned potential (PET-OMat) gave DFT its first guesses, and found no other low minimum by pushing the atoms around this vacancy. From the undistorted crystal, DFT reached the same energy. Also relaxed: F3, 0.01 eV higher (its largest move is F's 0.27 Å and its highest filled level lies about 2.4 eV above the valence band); F6, 0.05 eV higher (its largest move is F's 0.25 Å and its highest filled level lies about 2.6 eV above the valence band); F5, 0.07 eV higher (its largest move is F's 0.25 Å and its highest filled level lies about 2.3 eV above the valence band); F2, 0.22 eV higher; F1, 0.30 eV higher.", "The remaining notes are on the crystal's structure and ground state.", "Without spin–orbit coupling, a wide gap in r²SCAN of an oxide of Bi is typically within about 10% of the measured edge of absorption."]}, "run_times": {"this_property": ["The learned potential PET-OMat, relaxations of a supercell with a vacancy (68 atoms, 6 defect positions): 2.4 min on 16 vCPUs (AMD EPYC).", "r²SCAN relaxation in a fixed cell, 17 runs (8 k-points): from 37 s (69 atoms, 6 steps) to 1.9 min (68 atoms, spin-polarised, 8 steps) on 16 vCPUs (AMD EPYC), summing to 17 min.", "r²SCAN single point, 29 runs: from 16 s (23 atoms, 81 k-points) to 2.1 min (68 atoms, 3×3×3 k-mesh, spin-polarised) on 16 vCPUs, summing to 22 min.", "r²SCAN single point (23 atoms, 24 k-points): 18 s on 4 vCPUs (AMD EPYC).", "Together these used 11 vCPU-hours.", "Its runs, timed or not, include those on the perfect crystal, but not any shared ones behind its element's energy."]}}